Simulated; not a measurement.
{"formula": "Bi2Te3", "space_group": "R-3m", "property": "the band gap in the modified Becke–Johnson potential, a semilocal stand-in for a hybrid", "method": {"name": "the mBJ potential, starting from the crystal as relaxed in r²SCAN+rVV10", "program": "VASP 6.6.1", "run_in": "mBJ", "in_general": "Tran and Blaha's potential (2009) is made for gaps. It is self-consistent on the ground state's structure and magnetic order, without spin–orbit coupling. In our tests against measured gaps, it erred by 0.2 eV without bias for 29 common s–p semiconductors, where r²SCAN was 0.55 too low. mBJ averaged 0.7 too low for wide-gap insulators, 0.4 for empty d shells and 1.3 for copper(I). Open d shells can be far off. VASP gives the potential and its levels, and our own scripts find the band edges.", "caveats": ["The authors of mBJ fitted its two parameters to the measured band gaps of 23 solids, and this crystal may have been among them."]}, "structure": {"cell": {"a": 4.393, "c": 31.47}, "sites": [["Bi", "6c", 0, 0, 0.3982], ["Te", "3a", 0, 0, 0], ["Te", "6c", 0, 0, 0.2141]], "relaxed_in": "r²SCAN+rVV10", "starting_structure": "a measured one from the Crystallography Open Database"}, "values": {"band_gap_in_mBJ_in_eV": 0.78, "excess_of_the_least_direct_gap_over_the_band_gap_in_mBJ_in_eV": 0}, "notes_on_the_results": {"notes": ["Band gap in mBJ, by VASP, on the structure that r²SCAN+rVV10 gave: 0.78 eV, direct, at Γ.", "The potential's strength c, which follows from the cell's mean of |∇ρ|/ρ, is 1.20. Becke and Johnson's own potential has c = 1.", "Band gap in r²SCAN+rVV10 itself, by our DFT code in the ground state: 0.70 eV, direct, at Γ."]}, "run_times": {"this_calculation": ["VASP, mBJ ground state and band-edge search (5 atoms, 121 k-points): 84 s on 16 vCPUs (AMD EPYC)."]}}